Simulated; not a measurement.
{"formula": "HfTiCu4", "space_group": "Cmmm", "property": "Bader charges", "method": {"name": "r²SCAN, with Bader's analysis of the density", "program": "our DFT code", "known_error": "In our tests on over 100 crystals, our DFT code's and VASP's mean charges of an element differed by 0.01 e in the median, and by about 0.3 e at most, in perchlorates, where our DFT code's match a calculation with all the electrons."}, "notes": ["A Bader charge is not an oxidation state: in a salt it's usually smaller, and in an alloy it also counts how the atoms share the space.", "Our own script averages the atoms' charges, and gives any maximum of the density on a bond between two like atoms of a non-metal or metalloid to those atoms.", "Electrons between the atoms, as in an electride, count as an atom's unless the density has a maximum there.", "The values leave out spin–orbit coupling.", "The remaining notes are on the crystal's structure and ground state.", "r²SCAN can give a metal moments that are too large, or that the real one lacks, and can choose the wrong order."], "values": {"mean_charges_e": {"Hf": 1.46, "Ti": 1.26, "Cu": -0.68}, "mean_basin_volumes_Å3": {"Hf": 13.8, "Ti": 11.0, "Cu": 14.9}}, "structure": {"cell": {"a": 4.527, "b": 8.26, "c": 4.516}, "sites": [["Hf", "2a", 0, 0, 0], ["Ti", "2c", 0.5, 0, 0.5], ["Cu", "4i", 0, 0.3264, 0], ["Cu", "4j", 0, 0.1796, 0.5]], "relaxed_in": "r²SCAN", "starting_structure": "a calculated one from the Alexandria database"}, "ground_state": {"method": "r²SCAN", "program": "our DFT code", "energy_above_hull_meV_per_atom": 43, "magnetic_order": "antiferromagnetic"}, "run_times": {"this_property": ["Our DFT code, r²SCAN single point with Bader charges (12 atoms, 512 k-points, spin-polarised): 31 s on 16 vCPUs (AMD EPYC)."]}}